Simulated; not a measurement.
{"formula": "Rb3AcNp2O9", "space_group": "P-3m1", "property": "refractive index and optical absorption", "method": {"name": "r²SCAN by independent particles, moved to HSE06's gap, without excitons, local fields, phonons or spin–orbit coupling", "program": "dft", "known_error": "We have no test on magnets, and in our tests on 54 other crystals with direct gaps over 1.2 eV, it missed the refractive index measured below the gap by 3% on average."}, "notes": ["In a magnet one shift for all transitions is crude, and those within an ion's own shell, which colour many such crystals, are missing. With Np, spin–orbit coupling could lower the edge by anything from almost nothing to about 1.2 eV, and no value from this spectrum is corrected for that. If p, d or f levels of Np form a band edge, spin–orbit coupling mixes them, which can brighten a weak or forbidden transition, though not one that parity forbids. r²SCAN misplaces the f levels of Np, so the transitions from or to them are unreliable.", "Spin–orbit coupling, which is left out, splits a partly filled f shell, and may change the gap and this spectrum markedly.", "The onsets share the error of HSE06's gap. We have no test on such magnets, and in our tests on four magnetic dioxides of actinides HSE06 missed the measured gap by 0.3 eV on average.", "The remaining notes are on the crystal's structure and ground state.", "A partly filled 5f shell has several states in r²SCAN, and a calculation can end in one that is up to 0.1 eV per atom above the lowest, with another gap and another ranking of the magnetic orders.", "The ground state's moments on neptunium are the spins alone, without the orbital moments that spin–orbit coupling brings. The real moments on neptunium, and their order, may be quite different, or they may vanish.", "r²SCAN puts the filled 5f levels of neptunium too high and the empty ones too low, so the real gap may be much wider than r²SCAN's, as it was by 1.5 to 2 eV in our tests of three dioxides.", "With spin–orbit coupling a gap in r²SCAN is usually too narrow, so it needn't be nearer the real one than the gap without.", "r²SCAN can choose the wrong magnetic order, or give one to a crystal that really has none."], "structure": {"cell": {"a": 6.239, "c": 7.691}, "sites": [["Rb", "1a", 0, 0, 0], ["Rb", "2d", "1/3", "2/3", 0.3314], ["Ac", "1b", 0, 0, 0.5], ["Np", "2d", "1/3", "2/3", 0.8446], ["O", "3e", 0.5, 0, 0], ["O", "6i", 0.1824, 0.8176, 0.6926]], "relaxed_in": "r²SCAN", "starting_structure": "a calculated one from the Alexandria database"}, "values": {"refractive_index_at_long_wavelengths": 2.04, "electronic_permittivity": 4.16, "refractive_index_at_589_nm": 2.11, "birefringence_at_long_wavelengths": 0.0, "birefringence_at_589_nm": 0.0, "abbe_number": 21, "onset_of_direct_absorption_at_1_per_μm_eV": 4.24, "onset_above_band_gap_eV": 0.63, "onset_of_direct_absorption_at_10_per_μm_eV": 4.38, "direct_absorption_at_589_nm_per_μm": 0, "efficiency_of_an_ideal_solar_cell_0.5_μm_thick_by_direct_absorption_percent": 0.1}, "ground_state": {"method": "r²SCAN", "program": "dft", "energy_above_hull_meV_per_atom": 23, "magnetic_order": "antiferromagnetic"}, "notes_on_the_results": {"notes": ["Every transition is moved up by 1.56 eV, which makes the least direct gap 3.61 eV, as in HSE06. That is also its band gap.", "The transition across r²SCAN's least direct gap, at Γ, is forbidden or nearly so: its Kane energy 2|p|²/m is under 0.01 eV. The first transition at that point whose mean Kane energy is 1 eV or more lies 0.85 eV higher.", "Direct absorption that is under 1 per μm, but can still matter in a thick piece, begins at the least direct gap of 3.61 eV.", "The polarisations' onsets lie close together: their spread, from where one reaches 1 per μm to where all do, is 0.05 eV.", "Up to 11 eV, the mean ε₂, smoothed by 0.1 eV, has peaks of 5.2 at 4.8 eV, 4.9 at 6.7 eV and 3.7 at 8.3 eV."]}, "run_times": {"this_property": ["HSE06 single point with band energies, 2 runs (15 atoms, 36 k-points, bands at 3 k-points, spin-polarised): 87 s to 3.6 min each on 32 vCPUs.", "PBEsol+U single point, 2 runs (15 atoms, 18 k-points, spin-polarised): 21 to 22 s each on 4 vCPUs.", "PBEsol+U search for the lowest filling of the orbitals (15 atoms, 18 k-points, spin-polarised, light settings): 67 s on 4 vCPUs (Intel Xeon).", "r²SCAN single point with independent-particle optics, 2 runs (15 atoms, 144 k-points, spin-polarised): 73 s (1 k-point for the optics, 60 empty bands) and 31 min (89 empty bands, k·p interpolation between the k-points) on 4 vCPUs (AMD EPYC).", "Together these used 4.9 vCPU-hours."]}}